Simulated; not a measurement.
{"formula": "NiFeF4", "space_group": "Pnc2", "property": "magnetic ground state among collinear orders", "method": {"name": "r²SCAN+U (U = 2.4 eV on Ni and 2.5 eV on Fe)", "program": "dft", "known_error": "On oxides and halides with a U in our tests, it told rightly whether a magnet has a net moment or is an antiferromagnet in 158 of 184, missed measured ordered moments by 0.3 μB on average, and gave an order to 10 of 11 that really have none. Its competing phases and elements may have used any of our builds. Put on one zero, their energies agreed within 0.13 meV per atom in nine of ten, but about one magnetic run in fifty ended in another state."}, "notes": ["The moments are spins alone, and a site's is that within a sphere whose radius is about 0.4 of its atom's shortest bond.", "In our tests on five chlorides and bromides, the gap in r²SCAN with a U was up to 1.5 eV too narrow. We have tested no fluoride, whose gap may be several eV too narrow."], "caution": "Some of these results are doubtful; see the notes after them.", "values": {"magnetic_order": "antiferromagnetic", "kind_of_order_is_decided_in_this_method": true, "net_moment_μB_per_formula_unit": 0.0, "site_moments_μB": {"Ni": [1.75, -1.75], "Fe": [3.46, -3.46]}, "list_of_orders": [{"order": "the ground state's order (spins opposed in none of the Fe–Ni pairs at 3.15 Å, all of the Ni–Ni pairs at 3.66 Å, all of the Fe–Ni pairs at 3.69 Å and none of the Ni–Ni pairs at 5.62 Å)", "energy_meV_per_magnetic_atom": -17.6}, {"order": "spins opposed in half of the Fe–Ni pairs at 3.15 Å, all of the Ni–Ni pairs at 3.66 Å, half of the Fe–Ni pairs at 3.69 Å and none of the Ni–Ni pairs at 5.62 Å", "energy_meV_per_magnetic_atom": -13.7}, {"order": "spins opposed in half of the Fe–Ni pairs at 3.15 Å, half of the Ni–Ni pairs at 3.66 Å, half of the Fe–Ni pairs at 3.69 Å and all of the Ni–Ni pairs at 5.62 Å", "energy_meV_per_magnetic_atom": -11.6}, {"order": "spins opposed in all of the Fe–Ni pairs at 3.15 Å, all of the Ni–Ni pairs at 3.66 Å, none of the Fe–Ni pairs at 3.69 Å and none of the Ni–Ni pairs at 5.62 Å", "energy_meV_per_magnetic_atom": -9.8}, {"order": "Fe opposed to Ni (spins opposed in all of the Fe–Ni pairs at 3.15 Å, none of the Ni–Ni pairs at 3.66 Å, all of the Fe–Ni pairs at 3.69 Å and none of the Ni–Ni pairs at 5.62 Å)", "energy_meV_per_magnetic_atom": -8.0}, {"order": "parallel spins", "energy_meV_per_magnetic_atom": 0}]}, "structure": {"cell": {"a": 5.28, "b": 4.678, "c": 5.623}, "sites": [["Ni", "2a", 0, 0, 0], ["Fe", "2b", 0.5, 0, 0.3046], ["F", "4c", 0.1608, 0.2384, 0.2615], ["F", "4c", 0.3244, 0.7233, 0.5277]], "relaxed_in": "r²SCAN+U (U = 2.4 eV on Ni and 2.5 eV on Fe)", "starting_structure": "a calculated one from the Alexandria database"}, "ground_state": {"method": "r²SCAN+U", "program": "dft", "energy_above_hull_meV_per_atom": 19}, "notes_on_the_results": {"notes": ["By their coarse meshes of k-points, the list's energies can be several meV off.", "Another structure of this formula, one built by analogy with a form of NaMnF₄, in space group P2_1/c, lies 18 meV per atom below the crystal.", "Spins are parallel out to 3.15 Å, and opposed in all of the Fe–Fe pairs at 3.66 Å and in all of the Ni–Ni pairs at 3.66 Å. The spins form alternating (010) layers, 2.3 Å apart.", "This is the lowest state found from 20 collinear starts. The list's distances and energies, per Ni or Fe atom, are from rougher runs with fewer k-points, on the structure relaxed from parallel spins. With the full k-points, and relaxed only where that promised a gain, this state lies 17.6 meV per Ni or Fe atom below parallel spins. Relaxing this order promised next to no gain, so its structure is the one to which the parallel start relaxed. The list leaves out further states, from −11.5 up.", "The electrons with a U may settle in several states, and this is the lowest that a search found in this cell."]}}